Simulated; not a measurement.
{"conductor": "Ta (bcc)", "boundary": "Σ29 (423)[11-2] symmetric tilt boundary", "disorientation_deg": 46.4, "series": ["The resistance of grain boundaries in Ta (bcc): symmetric tilt about [11-2]", "The resistance of the Σ29 (423)[11-2] symmetric tilt boundary in cubic conductors"], "method": "Landauer transmission at zero bias between two semi-infinite perfect crystals, from plane-wave PAW DFT in our DFT code, in r²SCAN, PBEsol, LAK (the meta-GGA of Lebeda, Aschebrock and Kümmel) and PBEsol+SOC (with spin–orbit coupling), all on one structure. The junction's potential comes from a slab of 159 atoms, with about 15 Å or more of each crystal, k-points that span 38 Å or more, a Gaussian smearing of 0.1 eV and no search for lower electronic states. Each crystal's potential comes from a bulk run of its own. The plane waves fade out smoothly around 330 eV in r²SCAN, 300 eV in PBEsol, 570 eV in LAK and 300 eV in PBEsol+SOC. The conductance per area, G, is averaged over the electrons' energies at 300 K, with the atoms at rest, and is summed over 263 inequivalent k-points in r²SCAN, which the program refined. With G₁ and G₂ the perfect crystals' ballistic conductances, the specific resistance is 1/G − (1/G₁ + 1/G₂)/2, a formula that takes the arriving electrons' directions to be randomised. 1 fΩ m² is 10⁻¹⁵ Ω m². In r²SCAN, PBEsol, LAK and PBEsol+SOC we left out the program's second self-consistent run, at 300 K and on refined k-points.", "structure_found_by": "The clean boundary is flat, ordered and at 0 K. 1,197 trials on interatomic potentials, ranked by the learned potential PET-MAD, proposed its forms. r²SCAN relaxed the best in a periodic bicrystal, whose boundaries are about 13 Å apart, and this is the lowest that ended soundly, or the simplest that ties with it. It was then set between two perfect crystals at r²SCAN's lattice, which were held at the offset of that bicrystal's grains, and r²SCAN relaxed the 19 Å between them again, in a slab with about 7 Å or more of each.", "tests": "On 15 ordered grain boundaries in 11 conductors, 25 Å of each crystal in the slab changed the resistance by at most 0.5%. Relaxing a region about 10 Å thicker around each of those boundaries changed its resistance by at most 2%. As a second code, SIESTA with TBtrans repeated 200 of our smaller ordered boundaries in PBEsol, on the same structures and by the same formula. Of those, 95 had a guest, and 183 were drawn at random. It gave no result on 2 more. Our DFT code's whole resistance differed from SIESTA's by a median 1.3%, and by at most 20%.", "lab_check": "This method missed its lab check. As a share of what measured polycrystals show for each boundary crossed, which is itself uncertain by up to twofold, the median resistance of clean coincidence boundaries was about 90% in Al, 20% in Cu and 20% in Ni. Against less certain measurements it was about 50% in Au and 80% in Mo. Aluminium's coherent twin resisted 9 times as much as in its one measurement, in each of two programs. Earlier studies by this method missed too, as real boundaries in bulk metals resisted more than the calculated ones.", "results": {"r²SCAN": {"specific_resistance_fOhm_m2": 0.687, "conductance_per_fOhm_m2": 0.7882, "perfect_crystal's_ballistic_conductance_per_fOhm_m2": 1.72, "percent_of_channels_reflected": 54.2, "program's_estimate_of_the_k_sum's_error_in_the_conductance_percent": 0.7}, "PBEsol": {"specific_resistance_fOhm_m2": 0.644, "conductance_per_fOhm_m2": 0.8266, "perfect_crystal's_ballistic_conductance_per_fOhm_m2": 1.77, "percent_of_channels_reflected": 53.2, "program's_estimate_of_the_k_sum's_error_in_the_conductance_percent": 0.7}, "LAK": {"specific_resistance_fOhm_m2": 0.753, "conductance_per_fOhm_m2": 0.7335, "perfect_crystal's_ballistic_conductance_per_fOhm_m2": 1.64, "percent_of_channels_reflected": 55.2, "program's_estimate_of_the_k_sum's_error_in_the_conductance_percent": 0.8}, "PBEsol+SOC": {"specific_resistance_fOhm_m2": 0.654, "conductance_per_fOhm_m2": 0.8171, "perfect_crystal's_ballistic_conductance_per_fOhm_m2": 1.76, "percent_of_channels_reflected": 53.5, "program's_estimate_of_the_k_sum's_error_in_the_conductance_percent": 0.8}}, "range_across_methods_as_percent_of_their_mean": 15.9, "resistivity_that_one_such_boundary_across_a_line_every_10_nm_would_add_uOhm_cm": {"r²SCAN": 6.87, "PBEsol": 6.44, "LAK": 7.53, "PBEsol+SOC": 6.54}, "copper_calculated_likewise": {"boundary": "Σ5 (210)[001] symmetric tilt boundary", "specific_resistance_fOhm_m2": {"r²SCAN": 0.142, "PBEsol": 0.14, "LAK": 0.146}, "this_boundary's_over_that": {"r²SCAN": 4.8, "PBEsol": 4.6, "LAK": 5.2}}, "the_boundary": {"about": "In r²SCAN, for the clean boundary in the periodic bicrystal. A bond joins atoms within 3.99 Å. An atom is disturbed if its neighbours lie, as a root mean square, over a tenth of the shortest bond from their places in either grain.", "lattice_constants_A": [3.305, 3.305, 3.305], "energy_J_m2": 1.345, "excess_volume_A3_per_A2": 0.11, "repeat's_area_A2": 58.8, "the_boundary's_plane_is": "no mirror or glide plane", "disturbed_atoms_per_nm2": 30.6, "net_bonds_missing_per_nm2": 5.1, "shortest_distances_A": {"bicrystal": {"Ta–Ta": 2.51}, "bulk": {"Ta–Ta": 2.86}}}, "its_electrons": {"method": "r²SCAN", "percent_reflected_at_0.15_eV_below_the_Fermi_level_at_it_and_0.15_eV_above": [55, 54, 54], "least_and_most_Bader_charge_e": {"between_the_crystals": {"Ta": [-0.48, 0.19]}, "in_the_lower_crystal": {"Ta": 0.0}}}, "structure": {"repeat_in_the_plane_A": [[8.0951, 0.0, 0.0], [1.3492, 7.2656, 0.0]], "lower_crystal": {"fills_the_heights_below_A": 3.194, "vectors_A": [[-1.3492, -7.2656, 0.0], [8.0951, 0.0, 0.0], [-1.3492, 2.5054, 0.3068]], "atoms_A": [["Ta", 3.888, 4.988, 6.416]]}, "atoms_between_A": [["Ta", 5.232, 1.731, 3.344], ["Ta", 3.883, 4.238, 3.655], ["Ta", 2.535, 6.736, 3.963], ["Ta", 7.937, 1.984, 4.256], ["Ta", 6.588, 4.498, 4.575], ["Ta", 5.228, 7.0, 4.889], ["Ta", 2.527, 2.238, 5.211], ["Ta", 1.196, 4.738, 5.502], ["Ta", 7.944, 7.248, 5.8], ["Ta", 5.23, 2.498, 6.094], ["Ta", 3.873, 4.992, 6.452], ["Ta", 1.183, 0.214, 6.758], ["Ta", 7.954, 2.736, 7.012], ["Ta", 6.597, 5.241, 7.304], ["Ta", 3.86, 0.475, 7.611], ["Ta", 2.508, 2.989, 8.007], ["Ta", 1.214, 5.481, 8.284], ["Ta", 6.605, 0.72, 8.526], ["Ta", 5.233, 3.23, 8.768], ["Ta", 3.824, 5.747, 9.269], ["Ta", 1.136, 0.977, 9.553], ["Ta", 7.973, 3.496, 9.766], ["Ta", 6.63, 5.993, 9.996], ["Ta", 3.81, 1.152, 10.237], ["Ta", 2.451, 3.776, 10.939], ["Ta", 9.27, 6.311, 11.146], ["Ta", 6.592, 1.521, 11.215], ["Ta", 5.25, 4.052, 11.331], ["Ta", 3.82, 6.354, 12.406], ["Ta", 1.191, 1.558, 12.568], ["Ta", 8.028, 4.038, 12.59], ["Ta", 3.968, 1.852, 12.639], ["Ta", 6.645, 6.516, 12.67], ["Ta", 5.52, 3.877, 13.903], ["Ta", 6.826, 1.243, 13.984], ["Ta", 1.432, 6.049, 14.06], ["Ta", 2.701, 3.578, 14.367], ["Ta", 4.161, 0.93, 15.037], ["Ta", 7.006, 5.75, 15.276], ["Ta", 8.253, 3.237, 15.407], ["Ta", 1.44, 0.779, 15.599], ["Ta", 4.157, 5.572, 15.9], ["Ta", 5.562, 3.036, 16.457], ["Ta", 6.945, 0.518, 16.692], ["Ta", 1.55, 5.256, 16.9], ["Ta", 2.84, 2.775, 17.201], ["Ta", 4.196, 0.259, 17.623], ["Ta", 6.931, 5.023, 17.941], ["Ta", 8.283, 2.519, 18.205], ["Ta", 1.5, 0.008, 18.45], ["Ta", 4.191, 4.792, 18.755], ["Ta", 5.56, 2.292, 19.132], ["Ta", 8.279, 7.034, 19.427], ["Ta", 1.525, 4.532, 19.71], ["Ta", 2.845, 2.034, 19.997], ["Ta", 5.549, 6.795, 20.328], ["Ta", 6.913, 4.291, 20.645], ["Ta", 8.259, 1.774, 20.958], ["Ta", 2.855, 6.533, 21.249], ["Ta", 4.2, 4.035, 21.558], ["Ta", 5.55, 1.529, 21.879]], "upper_crystal": {"fills_the_heights_above_A": 22.023, "vectors_A": [[1.3492, 7.2656, 0.0], [-8.0951, 0.0, 0.0], [1.3492, -2.5054, 0.3068]], "atoms_A": [["Ta", 5.556, 2.278, 19.108]]}}, "run_times": ["r²SCAN relaxation between two leads, in our DFT code (107 atoms): 29 s on one H100.", "r²SCAN transmission in our DFT code (159 atoms): 203 s on one H100.", "PBEsol transmission in our DFT code (159 atoms): 171 s on one H100.", "LAK transmission in our DFT code (159 atoms): 217 s on one H100.", "PBEsol+SOC transmission in our DFT code (159 atoms): 1,060 s on one H100."]}